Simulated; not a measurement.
{"series": "Responses to fields and strains: ZrO2 with 2 X on cation sites and 1 W on cation sites, in a cell of 32 formula units, stress-free", "what_changes": "the element X", "about": "These values are gathered from the members' own records, and the series may have further members that aren't given here. A pair of members is compared in the methods that have both. The methods disagree on it if two put it in opposite orders, each by more than any stated margin, and it's otherwise too close to tell if one is within that margin. Signs are counted likewise. A percentage is null where the mean size is within the margin. Agreement between methods doesn't show that they're right.", "quantities": [{"quantity": "the polar phase's mean static permittivity", "methods_and_checks": ["DFT, for one domain at 0 K, from structures that the learned potential PET-MAD proposed. Each functional has its own relaxations. Against measurements, the static permittivity of stress-free cells in r²SCAN+rVV10 had errors of −31 to +145% (8 values) in HfO2 and its alloys and −11 to +27% (6 values) in ZrO2 and its alloys."], "members": [{"member": "Al", "r²SCAN+rVV10": 28.2, "r²SCAN": 29.6, "PBEsol": 29.2, "LDA": 25.7, "HSE06": 28.7}, {"member": "Sc", "r²SCAN+rVV10": 25.6, "r²SCAN": 26.7, "PBEsol": 27.0, "LDA": 25.0, "HSE06": 25.7}, {"member": "Y", "r²SCAN+rVV10": 25.8, "r²SCAN": 26.9, "PBEsol": 27.1, "LDA": 25.1, "HSE06": 25.9}, {"member": "La", "r²SCAN+rVV10": 27.4, "r²SCAN": 28.4, "PBEsol": 28.8, "LDA": 26.6, "HSE06": 27.6}], "agreement": {"margin": 0.3, "all methods": {"on_each_member's_sign": {"agree": 4, "disagree": 0}, "on_each_pair's_order": {"agree": 4, "disagree": 1, "too_close_to_tell": 1}}, "r²SCAN against r²SCAN+rVV10": {"on_each_member's_sign": {"agree": 4, "disagree": 0}, "on_each_pair's_order": {"agree": 5, "disagree": 0, "too_close_to_tell": 1}, "mean_difference": 1.15, "mean_absolute_difference_as_percent_of_the_mean_size": 4.3, "mean_absolute_difference_in_changes_between_members_as_percent_of_their_mean_size": 12.8}, "PBEsol against r²SCAN+rVV10": {"on_each_member's_sign": {"agree": 4, "disagree": 0}, "on_each_pair's_order": {"agree": 5, "disagree": 0, "too_close_to_tell": 1}, "mean_difference": 1.28, "mean_absolute_difference_as_percent_of_the_mean_size": 4.8, "mean_absolute_difference_in_changes_between_members_as_percent_of_their_mean_size": 13.8}, "LDA against r²SCAN+rVV10": {"on_each_member's_sign": {"agree": 4, "disagree": 0}, "on_each_pair's_order": {"agree": 4, "disagree": 1, "too_close_to_tell": 1}, "mean_difference": -1.15, "mean_absolute_difference_as_percent_of_the_mean_size": 4.3, "mean_absolute_difference_in_changes_between_members_as_percent_of_their_mean_size": 61.7}, "HSE06 against r²SCAN+rVV10": {"on_each_member's_sign": {"agree": 4, "disagree": 0}, "on_each_pair's_order": {"agree": 5, "disagree": 0, "too_close_to_tell": 1}, "mean_difference": 0.225, "mean_absolute_difference_as_percent_of_the_mean_size": 0.8, "mean_absolute_difference_in_changes_between_members_as_percent_of_their_mean_size": 13.8}}}, {"quantity": "the polar phase's e33, in C/m²", "methods_and_checks": ["DFT, for one domain at 0 K, from structures that the learned potential PET-MAD proposed. Each functional has its own relaxations. Signs are for an axis along the polarisation, as counted from the fluorite structure. This quantity wasn't checked against measurements in HfO2 or ZrO2."], "members": [{"member": "Al", "r²SCAN+rVV10": -2.29, "r²SCAN": -2.14, "PBEsol": -2.27, "LDA": -2.07, "HSE06": -2.08}, {"member": "Sc", "r²SCAN+rVV10": -1.77, "r²SCAN": -1.71, "PBEsol": -1.66, "LDA": -1.82, "HSE06": -1.67}, {"member": "Y", "r²SCAN+rVV10": -1.75, "r²SCAN": -1.66, "PBEsol": -1.62, "LDA": -1.81, "HSE06": -1.59}, {"member": "La", "r²SCAN+rVV10": -1.99, "r²SCAN": -1.68, "PBEsol": -1.8, "LDA": -2.0, "HSE06": -1.53}], "agreement": {"margin": 0.015, "all methods": {"on_each_member's_sign": {"agree": 4, "disagree": 0}, "on_each_pair's_order": {"agree": 3, "disagree": 2, "too_close_to_tell": 1}}, "r²SCAN against r²SCAN+rVV10": {"on_each_member's_sign": {"agree": 4, "disagree": 0}, "on_each_pair's_order": {"agree": 5, "disagree": 1}, "mean_difference": 0.153, "mean_absolute_difference_as_percent_of_the_mean_size": 7.8, "mean_absolute_difference_in_changes_between_members_as_percent_of_their_mean_size": 44.0}, "PBEsol against r²SCAN+rVV10": {"on_each_member's_sign": {"agree": 4, "disagree": 0}, "on_each_pair's_order": {"agree": 6, "disagree": 0}, "mean_difference": 0.112, "mean_absolute_difference_as_percent_of_the_mean_size": 5.8, "mean_absolute_difference_in_changes_between_members_as_percent_of_their_mean_size": 28.8}, "LDA against r²SCAN+rVV10": {"on_each_member's_sign": {"agree": 4, "disagree": 0}, "on_each_pair's_order": {"agree": 5, "disagree": 0, "too_close_to_tell": 1}, "mean_difference": 0.025, "mean_absolute_difference_as_percent_of_the_mean_size": 4.4, "mean_absolute_difference_in_changes_between_members_as_percent_of_their_mean_size": 47.8}, "HSE06 against r²SCAN+rVV10": {"on_each_member's_sign": {"agree": 4, "disagree": 0}, "on_each_pair's_order": {"agree": 4, "disagree": 2}, "mean_difference": 0.232, "mean_absolute_difference_as_percent_of_the_mean_size": 11.9, "mean_absolute_difference_in_changes_between_members_as_percent_of_their_mean_size": 61.4}}}, {"quantity": "the polar phase's d33 with its plane clamped, in pm/V", "methods_and_checks": ["DFT, for one domain at 0 K, from structures that the learned potential PET-MAD proposed. Each functional has its own relaxations. Signs are for an axis along the polarisation, as counted from the fluorite structure. This quantity wasn't checked against measurements in HfO2 or ZrO2."], "members": [{"member": "Al", "note": "Its own record lists a doubt. The polar phase's softest strain has a modulus of 56 GPa in r²SCAN+rVV10, 43 GPa in r²SCAN, 54 GPa in PBEsol, 77 GPa in LDA and 36 GPa in HSE06, so the constants d that involve it are uncertain.", "r²SCAN+rVV10": -6.32, "r²SCAN": -5.97, "PBEsol": -6.61, "LDA": -5.57, "HSE06": -5.74}, {"member": "Sc", "r²SCAN+rVV10": -4.82, "r²SCAN": -4.64, "PBEsol": -4.64, "LDA": -4.95, "HSE06": -4.37}, {"member": "Y", "r²SCAN+rVV10": -4.85, "r²SCAN": -4.57, "PBEsol": -4.61, "LDA": -5.0, "HSE06": -4.23}, {"member": "La", "r²SCAN+rVV10": -5.77, "r²SCAN": -4.78, "PBEsol": -5.31, "LDA": -5.78, "HSE06": -4.17}], "agreement": {"margin": 0.05, "all methods": {"on_each_member's_sign": {"agree": 4, "disagree": 0}, "on_each_pair's_order": {"agree": 2, "disagree": 3, "too_close_to_tell": 1}}, "r²SCAN against r²SCAN+rVV10": {"on_each_member's_sign": {"agree": 4, "disagree": 0}, "on_each_pair's_order": {"agree": 5, "disagree": 0, "too_close_to_tell": 1}, "mean_difference": 0.45, "mean_absolute_difference_as_percent_of_the_mean_size": 8.3, "mean_absolute_difference_in_changes_between_members_as_percent_of_their_mean_size": 46.1}, "PBEsol against r²SCAN+rVV10": {"on_each_member's_sign": {"agree": 4, "disagree": 0}, "on_each_pair's_order": {"agree": 5, "disagree": 0, "too_close_to_tell": 1}, "mean_difference": 0.147, "mean_absolute_difference_as_percent_of_the_mean_size": 5.4, "mean_absolute_difference_in_changes_between_members_as_percent_of_their_mean_size": 42.6}, "LDA against r²SCAN+rVV10": {"on_each_member's_sign": {"agree": 4, "disagree": 0}, "on_each_pair's_order": {"agree": 4, "disagree": 1, "too_close_to_tell": 1}, "mean_difference": 0.115, "mean_absolute_difference_as_percent_of_the_mean_size": 4.8, "mean_absolute_difference_in_changes_between_members_as_percent_of_their_mean_size": 52.0}, "HSE06 against r²SCAN+rVV10": {"on_each_member's_sign": {"agree": 4, "disagree": 0}, "on_each_pair's_order": {"agree": 3, "disagree": 2, "too_close_to_tell": 1}, "mean_difference": 0.812, "mean_absolute_difference_as_percent_of_the_mean_size": 14.9, "mean_absolute_difference_in_changes_between_members_as_percent_of_their_mean_size": 64.4}}}, {"quantity": "the tetragonal phase's mean static permittivity", "methods_and_checks": ["DFT, for one domain at 0 K, from structures that the learned potential PET-MAD proposed. Each functional has its own relaxations. Against measurements, the static permittivity of stress-free cells in r²SCAN+rVV10 had errors of −31 to +145% (8 values) in HfO2 and its alloys and −11 to +27% (6 values) in ZrO2 and its alloys."], "members": [{"member": "Al", "note": "In every method the tetragonal cell has distorted with the cell's own period, and only 48 to 79% of the Hf and Zr that could have eight bonds keep them. That can halve its permittivity.", "r²SCAN+rVV10": 39.8, "r²SCAN": 40.8, "PBEsol": 42.5, "LDA": 39.1, "HSE06": 29.9}, {"member": "Sc", "note": "Its own record lists a doubt. In r²SCAN+rVV10 the tetragonal cell would deform if it were wholly free, so its permittivity is only that of a held cell. The other methods weren't tested for that.", "PBEsol": 51.5, "LDA": 41.8, "HSE06": 51.9}, {"member": "Y", "r²SCAN+rVV10": 38.9, "r²SCAN": 45.4, "PBEsol": 42.9, "LDA": 37.8, "HSE06": 40.3}, {"member": "La", "r²SCAN+rVV10": 42.2, "r²SCAN": 46.1, "PBEsol": 45.7, "LDA": 38.8, "HSE06": 44.4}]}, {"quantity": "the monoclinic phase's mean static permittivity", "methods_and_checks": ["DFT, for one domain at 0 K, from structures that the learned potential PET-MAD proposed. Each functional has its own relaxations. Against measurements, the static permittivity of stress-free cells in r²SCAN+rVV10 had errors of −31 to +145% (8 values) in HfO2 and its alloys and −11 to +27% (6 values) in ZrO2 and its alloys."], "members": [{"member": "Al", "r²SCAN+rVV10": 20.0, "r²SCAN": 20.4, "PBEsol": 20.8, "LDA": 19.8, "HSE06": 19.7}, {"member": "Sc", "r²SCAN+rVV10": 20.2, "r²SCAN": 20.5, "PBEsol": 21.0, "LDA": 19.9, "HSE06": 19.7}, {"member": "Y", "r²SCAN+rVV10": 20.3, "r²SCAN": 20.7, "PBEsol": 21.2, "LDA": 19.9, "HSE06": 19.9}, {"member": "La", "r²SCAN+rVV10": 21.3, "r²SCAN": 22.2, "PBEsol": 22.2, "LDA": 20.8, "HSE06": 21.6}], "agreement": {"margin": 0.2, "all methods": {"on_each_member's_sign": {"agree": 4, "disagree": 0}, "on_each_pair's_order": {"agree": 3, "disagree": 0, "too_close_to_tell": 3}}, "r²SCAN against r²SCAN+rVV10": {"on_each_member's_sign": {"agree": 4, "disagree": 0}, "on_each_pair's_order": {"agree": 4, "disagree": 0, "too_close_to_tell": 2}, "mean_difference": 0.5, "mean_absolute_difference_as_percent_of_the_mean_size": 2.4, "mean_absolute_difference_in_changes_between_members_as_percent_of_their_mean_size": 45.0}, "PBEsol against r²SCAN+rVV10": {"on_each_member's_sign": {"agree": 4, "disagree": 0}, "on_each_pair's_order": {"agree": 4, "disagree": 0, "too_close_to_tell": 2}, "mean_difference": 0.85, "mean_absolute_difference_as_percent_of_the_mean_size": 4.2, "mean_absolute_difference_in_changes_between_members_as_percent_of_their_mean_size": 10.0}, "LDA against r²SCAN+rVV10": {"on_each_member's_sign": {"agree": 4, "disagree": 0}, "on_each_pair's_order": {"agree": 3, "disagree": 0, "too_close_to_tell": 3}, "mean_difference": -0.35, "mean_absolute_difference_as_percent_of_the_mean_size": 1.7, "mean_absolute_difference_in_changes_between_members_as_percent_of_their_mean_size": 25.0}, "HSE06 against r²SCAN+rVV10": {"on_each_member's_sign": {"agree": 4, "disagree": 0}, "on_each_pair's_order": {"agree": 3, "disagree": 0, "too_close_to_tell": 3}, "mean_difference": -0.225, "mean_absolute_difference_as_percent_of_the_mean_size": 1.8, "mean_absolute_difference_in_changes_between_members_as_percent_of_their_mean_size": 62.5}}}]}